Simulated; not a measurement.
{"formula": "GaPaSnO6", "space_group": "P-31c", "property": "spin–orbit splittings at the band edges", "method": {"name": "r²SCAN with spin–orbit coupling", "program": "dft", "known_error": "In our tests on 11 semiconductors with no atom heavier than tellurium, r²SCAN's split-off energies were typically 5% under the measured ones (in Carrier and Wei, arXiv:cond-mat/0403409), while its gaps are usually too narrow, and its spin splittings have had only one test against measurement (Sakano et al., arXiv:1205.3005)."}, "notes": ["The bands, and so the gap, were made self-consistent with spin–orbit coupling, with no atom moved.", "The crystal has an inversion, which with time reversal keeps every level twofold, so no band's spins are split.", "Coordinates of k are in the reciprocal axes of the conventional cell.", "The remaining notes are on the crystal's structure and ground state.", "Few compounds of Pa have been made, so a missing competing phase is likelier than usual.", "Where empty 5f levels set the gap, that in r²SCAN can be far narrower than a hybrid functional's, and we haven't tested it against measurement.", "With spin–orbit coupling a gap in r²SCAN is usually too narrow, so it needn't be nearer the real one than the gap without."], "structure": {"cell": {"a": 5.17, "c": 9.601}, "sites": [["Ga", "2c", "1/3", "2/3", 0.25], ["Pa", "2b", 0, 0, 0], ["Sn", "2d", "2/3", "1/3", 0.25], ["O", "12i", 0.0103, 0.3503, 0.1345]], "relaxed_in": "r²SCAN", "starting_structure": "a calculated one from the Alexandria database"}, "values": {"r²SCAN_gap_without_the_coupling_eV": 3.27, "r²SCAN_gap_with_the_coupling_eV": 3.08, "valence_top_at": "near k = (0.15, 0.11, 0.11)", "conduction_bottom_at": "Γ", "valence_spin_splitting_meV": 0, "valence_spin_splitting_coefficient_α_eV_Å": 0, "conduction_spin_splitting_meV": 0, "conduction_spin_splitting_coefficient_α_eV_Å": 0}, "ground_state": {"method": "r²SCAN", "program": "dft", "energy_above_hull_meV_per_atom": 49, "magnetic_order": "none"}, "notes_on_the_results": {"notes": ["Without the coupling, neither edge is a threefold level that lies clear of the other bands, so no split-off energy is given."]}, "run_times": {"this_property": ["r²SCAN+SOC single point with band energies (18 atoms, 48 k-points, with a search for the band edges over many further k-points): 25 s on 16 vCPUs (Intel Xeon)."]}}